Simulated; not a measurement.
{"formula": "Eu4As2O", "space_group": "I4/mmm", "property": "phonon spectrum", "method": {"name": "harmonic phonons by finite displacements in r²SCAN+rVV10", "program": "The DFT code for the forces and phonopy 4.13 for the interpolation, with our own scripts for the force constants and sums", "known_error": "In our tests on crystals that r²SCAN makes magnetic metals, the highest optical frequency at Γ, without any longitudinal shift, was typically 4% from the measured one and at worst 19% (12 crystals), but it gave a stable ferromagnet (hcp Co) a large imaginary mode in two programs."}, "notes": ["The force constants are from frozen waves at 10 distinct wavevectors, on a superlattice that is at least 13 Å across. The softest waves were calculated again with more k-points.", "The electrons are smeared by 0.15 eV, which weakens any anomaly that comes from the Fermi surface.", "The sums over the modes are given whether or not the crystal survives to each temperature, and leave out anharmonicity, thermal expansion, the electrons' part and the spins' part.", "The k-points can move a metal's low modes far: in our tests a denser mesh raised one by half in one metal, and made a large imaginary one real in another.", "An instability that the Fermi surface causes between the calculated wavevectors could be missed, as could a weak one to a uniform strain.", "The Debye temperature is that of a Debye spectrum with the same mean frequency, and can lie far from the usual one, which rests on the sound waves.", "The dispersion's lines are in the reciprocal axes of the conventional cell, and run from Γ up to the wave that doubles the primitive cell. A point with * is interpolated, which is least sure for the lowest branches, and can make a real mode imaginary.", "Wavevectors q are in the reciprocal axes of the conventional cell.", "The remaining notes are on the crystal's structure and ground state.", "r²SCAN can make the volume of a compound of divalent Eu 5% too small."], "caution": "Some of these results are doubtful; see the notes after them.", "values": {"has_imaginary_modes": false, "highest_frequency_cm-1": 448, "optical_frequencies_at_gamma_cm-1": [57, 57, 61, 67, 67, 76, 97, 100, 100, 104, 104, 118, 119, 119, 159, 164, 367, 367], "frequencies_at_zone_boundary_cm-1": {"q = (1/2, 1/2, 0)": [18, 36, 43, 50, 71, 81, 81, 85, 88, 112, 114, 116, 118, 118, 123, 133, 158, 162, 194, 447, 448], "q = (0, 0, 1)": [31, 31, 46, 46, 61, 69, 70, 70, 78, 95, 101, 101, 102, 102, 118, 120, 120, 162, 169, 368, 368], "q = (1/2, 0, 1/2)": [38, 52, 54, 58, 66, 72, 72, 77, 93, 102, 105, 106, 108, 109, 123, 142, 148, 163, 165, 378, 447]}, "dispersion_cm-1": {"(ζ, 0, 0)": {"ζ = 0": [0, 0, 0, 57, 57, 61, 67, 67, 76, 97, 100, 100, 104, 104, 118, 119, 119, 159, 164, 367, 367], "ζ = 1/4*": [33, 33, 52, 54, 65, 65, 67, 72, 81, 92, 105, 106, 114, 114, 116, 124, 143, 160, 162, 373, 409], "ζ = 1/2": [38, 51, 56, 58, 63, 72, 72, 81, 90, 99, 105, 106, 109, 109, 123, 137, 156, 160, 165, 378, 447], "ζ = 3/4*": [36, 47, 50, 59, 60, 70, 72, 79, 86, 88, 104, 106, 106, 115, 116, 132, 141, 159, 165, 374, 410], "ζ = 1": [31, 31, 46, 46, 61, 69, 70, 70, 78, 95, 101, 101, 102, 102, 118, 120, 120, 162, 169, 368, 368]}, "(ζ, ζ, 0)": {"ζ = 0": [0, 0, 0, 57, 57, 61, 67, 67, 76, 97, 100, 100, 104, 104, 118, 119, 119, 159, 164, 367, 367], "ζ = 1/8*": [24, 31, 42, 56, 57, 61, 68, 72, 76, 94, 103, 105, 112, 112, 119, 119, 132, 159, 163, 380, 383], "ζ = 1/4": [37, 46, 50, 54, 59, 60, 80, 84, 89, 93, 106, 109, 110, 121, 126, 129, 158, 161, 162, 410, 415], "ζ = 3/8*": [28, 44, 45, 50, 68, 70, 84, 86, 92, 107, 110, 111, 113, 120, 127, 133, 159, 161, 184, 437, 440], "ζ = 1/2": [18, 36, 43, 50, 71, 81, 81, 85, 88, 112, 114, 116, 118, 118, 123, 133, 158, 162, 194, 447, 448]}, "(0, 0, ζ)": {"ζ = 0": [0, 0, 0, 57, 57, 61, 67, 67, 76, 97, 100, 100, 104, 104, 118, 119, 119, 159, 164, 367, 367], "ζ = 1/4*": [10, 10, 21, 56, 56, 61, 67, 67, 83, 96, 101, 101, 104, 104, 119, 119, 119, 156, 166, 367, 367], "ζ = 1/2": [20, 20, 40, 53, 53, 61, 69, 69, 92, 93, 101, 101, 103, 103, 119, 119, 121, 155, 169, 368, 368], "ζ = 3/4*": [27, 27, 48, 48, 57, 61, 70, 70, 86, 95, 101, 101, 103, 103, 119, 119, 120, 159, 169, 368, 368], "ζ = 1": [31, 31, 46, 46, 61, 69, 70, 70, 78, 95, 101, 101, 102, 102, 118, 120, 120, 162, 169, 368, 368]}}, "density_of_states": {"bin_width_cm-1": 25, "percent_of_modes": [1, 11, 20, 15, 24, 8, 11, 1, 0, 0, 0, 0, 0, 0, 1, 3, 2, 4]}, "mean_frequency_cm-1": 126, "mean_frequency_by_element_cm-1": {"Eu": 84, "As": 120, "O": 308}, "debye_temperature_of_the_mean_frequency_K": 242, "widest_gap_cm-1": 173, "branch_groups": [{"branches": 19, "range_cm-1": [0, 194], "kinetic_energy_percent": {"Eu": 63, "As": 32}}, {"branches": 2, "range_cm-1": [367, 448], "kinetic_energy_percent": {"O": 96}}], "zero_point_energy_meV_per_atom": 23.5, "vibrational_free_energy_meV_per_atom": {"50 K": 22, "100 K": 15, "200 K": -14, "298 K": -53, "600 K": -218, "1000 K": -497}, "vibrational_entropy_J_per_K_mol_atoms": {"50 K": 8.1, "100 K": 19.3, "200 K": 34.0, "298 K": 43.3, "600 K": 60.4, "1000 K": 73.0}, "isochoric_heat_capacity_J_per_K_mol_atoms": {"50 K": 12.7, "100 K": 19.2, "200 K": 22.8, "298 K": 23.8, "600 K": 24.6, "1000 K": 24.8}, "isochoric_specific_heat_at_298_K_J_per_g_K": 0.216, "mean_on_site_force_constant_N_per_m": {"Eu": 80, "As": 68, "O": 109}, "rms_displacement_along_one_axis_at_298_K_Å": {"Eu": 0.114, "As": 0.099, "O": 0.13}, "rms_displacement_along_one_axis_at_0_K_Å": {"Eu": 0.041, "As": 0.045, "O": 0.071}, "rms_displacement_by_axis_at_298_K_Å": {"Eu": {"c": 0.114, "perpendicular to c": 0.114}, "As": {"c": 0.085, "perpendicular to c": 0.105}, "O": {"c": 0.197, "perpendicular to c": 0.078}}}, "structure": {"cell": {"a": 4.71, "c": 15.83}, "sites": [["Eu", "4c", 0, 0.5, 0], ["Eu", "4e", 0, 0, 0.1725], ["As", "4e", 0, 0, 0.3647], ["O", "2a", 0, 0, 0]], "relaxed_in": "r²SCAN+rVV10", "starting_structure": "a measured one from the Crystallography Open Database"}, "ground_state": {"method": "r²SCAN+rVV10", "program": "dft", "energy_above_hull_meV_per_atom": 3, "magnetic_order": "ferromagnetic"}, "notes_on_the_results": {"notes": ["The zone's boundary is listed only where a wave doubles the cell. The softest mode there has 97% of its kinetic energy on Eu. Eu moves furthest.", "It's calculated as a metal, without LO–TO splitting, so if the real crystal has a gap, the top of each band of modes may be too low.", "The forces are those of its calculated ferromagnetic order at 0 K.", "The remaining notes are on the crystal's structure and ground state.", "Its volume ends 6% smaller than in the measured structure from which it began, which is beyond the usual error.", "r²SCAN puts europium's filled 4f states too high, which often closes a gap, and then makes its magnetic order unreliable. In that functional the crystal's electrons nearly fill whole bands, so the real one may well be a semiconductor.", "r²SCAN+rVV10 can choose the wrong magnetic order in a metal."]}, "run_times": {"this_property": ["r²SCAN+rVV10 single point, 54 runs (spin-polarised): from 14 s (7 atoms, 512 k-points) to 19 min (14 atoms, 1,024 k-points) on 16 vCPUs, summing to 5.2 h.", "phonopy, phonon spectrum and thermal properties from given force constants (7 atoms): 2 s on 4 vCPUs (AMD EPYC).", "phonopy, phonon density of states from given force constants (7 atoms): 2 s on 4 vCPUs (AMD EPYC).", "phonopy, phonon dispersion from given force constants (7 atoms): 2 s on 4 vCPUs (AMD EPYC).", "Together these used 84 vCPU-hours."]}}